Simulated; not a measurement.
{"formula": "Cu2Al2TeS3", "space_group": "C2", "property": "surface energy and band edges", "of": {"face": "(1 1 -1)", "terminations": ["CuAlTeS, with Cu at 1.75 Å beneath it as cut", "Al, with 2 S at 0.13 Å beneath it as cut"]}, "method": {"name": "r²SCAN on a slab, with HSE06 for the band edges that are marked so", "program": "dft", "known_error": "In our tests on ten faces, ionisation energies were on average 0.4 eV off in HSE06 and 0.8 in r²SCAN, and up to 1.1 and 1.7 too low (MgO), and seven faces' affinities 0.3 and 0.4 eV off on average, and up to 0.9 and 1.2; the surface energy is untested."}, "notes": ["The cut breaks 4.8 Al–S (2.27 to 2.30 Å), 2.4 Cu–S (2.34 Å) and 2.4 Cu–Te (2.56 Å) bonds per nm², for the two new faces together.", "The slab's two sides differ, so its energy and stress are their means, and any pair of numbers is in the order of the terminations.", "The slab is bare and stoichiometric. A learned potential (PET-OMat) chose its cut and starting positions, from which r²SCAN relaxed it, with its middle held. A reconstruction may have been missed.", "The values leave out spin–orbit coupling.", "The remaining notes are on the crystal's structure and ground state.", "r²SCAN puts Cu's and Ag's filled d levels too high, so such a compound's gap is typically 0.6 to 1.1 eV too narrow, and can close."], "structure": {"cell": {"a": 12.073, "b": 5.477, "c": 5.485, "beta": 116.09}, "sites": [["Cu", "4c", 0.1373, 0, 0.8612], ["Al", "4c", 0.1321, 0.5441, 0.4006], ["Te", "2a", 0, 0.2658, 0], ["S", "2b", 0, 0.7727, 0.5], ["S", "4c", 0.25, 0.2785, 0.7402]], "relaxed_in": "r²SCAN", "starting_structure": "a calculated one from the Open Quantum Materials Database", "slab": {"atoms": 40, "thickness_A": 19.4, "surface_cell": {"a": 6.63, "b": 6.7, "gamma": 108.9}}}, "values": {"mean_surface_energy_J_per_m2": 0.52, "ionisation_energy_eV": [5.52, 5.21], "electron_affinity_eV": [3.9, 3.59], "ionisation_energy_hse06_eV": [6.18, 5.88], "electron_affinity_hse06_eV": [3.79, 3.5], "mean_tensile_surface_stress_averaged_over_directions_N_per_m": 0.4, "outer_atoms_move_out_from_slab_middle_A": [{"Te": 0.19, "S": 0.3, "Al": -0.64, "Cu": -0.62}, {"Al": -0.59}]}, "ground_state": {"method": "r²SCAN", "program": "dft", "energy_above_hull_meV_per_atom": 46, "magnetic_order": "none"}, "notes_on_the_results": {"notes": ["Another cut of this face gives 0.48 J/m², as the mean of its two sides."]}, "run_times": {"this_property": ["The learned potential PET-OMat, first guess at the structure, which DFT may not use (8 atoms): 10 s on 4 vCPUs (AMD EPYC).", "The learned potential PET-OMat, screening and relaxations of candidate slabs, 4 runs (at most 128 atoms): from 49 s (1 face) to 4.3 min (15 faces) on 16 vCPUs, summing to 6.9 min.", "r²SCAN single point, 11 runs: from 12 s (8 atoms, 80 k-points) to 96 s (40 atoms, 16 k-points, cell with vacuum) on 4 vCPUs, summing to 7.2 min.", "r²SCAN single point, 6 runs (cell with vacuum): from 15 s (24 atoms, 12 k-points) to 44 s (40 atoms, 16 k-points) on 16 vCPUs (Intel Xeon), summing to 2.3 min.", "r²SCAN single point, 4 runs: from 8 s (8 atoms, 84 k-points) to 90 s (24 atoms, 16 k-points, cell with vacuum) on 4 vCPUs, summing to 2.0 min.", "r²SCAN relaxation in a fixed cell (24 atoms, 9 k-points, cell with vacuum, 4 steps): 17 s on 16 vCPUs (AMD EPYC).", "r²SCAN relaxation in a fixed cell (40 atoms, 9 k-points, cell with vacuum, 6 steps): 82 s on 4 vCPUs (AMD EPYC).", "r²SCAN relaxation in a fixed cell, 6 runs (9 k-points, cell with vacuum): from 14 s (24 atoms, 5 steps) to 45 s (40 atoms, 6 steps) on 16 vCPUs (Intel Xeon), summing to 2.6 min.", "r²SCAN single point with band energies, 3 runs: from 4 s (8 atoms, 50 k-points, bands at 1 k-point) to 1.7 min (40 atoms, 16 k-points, bands at 29 k-points, cell with vacuum) on 4 vCPUs, summing to 1.9 min.", "r²SCAN single point with band energies, 3 runs (40 atoms, 12 k-points, cell with vacuum): from 44 s to 55 s (both of those: bands at 20 k-points) on 16 vCPUs (Intel Xeon), summing to 2.5 min.", "HSE06 single point with band energies (8 atoms, 60 k-points, bands at 4 k-points): 18 s on 16 vCPUs (Intel Xeon).", "HSE06 single point, 4 runs (24 atoms, cell with vacuum): from 38 s (4 k-points) to 51 s (6 k-points) on 16 vCPUs (Intel Xeon), summing to 2.9 min.", "Together these used 5.6 vCPU-hours.", "These runs were for 5 cuts of its faces together."]}}